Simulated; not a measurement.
{"formula": "IrS2", "space_group": "Pnma", "property": "relaxed structure and ground state", "method": {"name": "rVV10", "program": "VASP 6.6.1", "in_general": "The crystal is relaxed with density functional theory in VASP, a plane-wave PAW code, using rVV10, a nonlocal van der Waals functional, with spin. DFT starts from a learned potential's guess (PET-MAD or PET-OMat) where that lies near the starting structure, and from the starting structure too where the guess goes far. A few collinear magnetic orders are tried wherever a moment survives, and the relaxation keeps the starting symmetry unless such an order lowers it. All this is at 0 K, for perfectly ordered crystals, without zero-point energy, spin–orbit coupling or a Hubbard U. VASP gives the energies, forces and stresses, and our own optimiser moves the atoms and the cell, with the stress corrected for the finite cutoff."}, "values": {"volume_Å3_per_atom": 17.6, "density_g_per_cm3": 8.06, "formation_energy_eV_per_atom": -0.443, "band_gap_eV": 0.4, "least_direct_gap_eV": 0.52, "magnetic_order": "none"}, "structure": {"cell": {"a": 20.252, "b": 3.636, "c": 5.736}, "sites": [["Ir", "4c", 0.0769, 0.25, 0.0753], ["Ir", "4c", 0.3046, 0.25, 0.0626], ["S", "4c", 0.1225, 0.25, 0.4567], ["S", "4c", 0.2625, 0.25, 0.6848], ["S", "4c", 0.3603, 0.25, 0.4374], ["S", "4c", 0.492, 0.25, 0.7259]], "relaxed_in": "rVV10", "starting_structure": "a measured one from the Crystallography Open Database", "before_relaxation": {"space_group": "Pnma", "cell": {"a": 19.791, "b": 3.567, "c": 5.624}, "sites": [["Ir", "4c", 0.0769, 0.25, 0.076], ["Ir", "4c", 0.3038, 0.25, 0.0599], ["S", "4c", 0.1247, 0.25, 0.4531], ["S", "4c", 0.2631, 0.25, 0.672], ["S", "4c", 0.3585, 0.25, 0.4388], ["S", "4c", 0.4908, 0.25, 0.727]]}}, "measured": ["Measured at an unlisted temperature: a = 19.791 Å, b = 3.567 Å and c = 5.624 Å (Jobic et al., Journal of Solid State Chemistry 89, 315, 1990; COD 1538595). The relaxed volume is 6.4% larger. In the measured cell, the relaxed fractional coordinates put every atom within 0.08 Å of its measured place. One S atom's nearest S in the measured crystal lies at 2.30 Å, and in the relaxed one those two lie 2.44 Å apart. Either the calculation or the measurement may be at fault, since published coordinates are often much less sure than the cell."], "notes_on_the_results": {"notes": ["Relaxed IrS₂: space group Pnma, 24 atoms in the primitive cell, 17.60 Å³ per atom, 8.06 g/cm³", "Neighbours: Ir1 has 6 S at 2.36 to 2.45 Å [IrS₆ octahedron, angles 81 to 101°]. Ir2 has 6 S at 2.33 to 2.43 Å [IrS₆ octahedron, angles 81 to 100°]. S1 has 3 Ir (1 at 2.37 and 2 at 2.42 Å). S2 has 3 Ir (1 at 2.33 and 2 at 2.38 Å) and 1 S at 2.44 Å. S3 has 3 Ir (2 at 2.36 and 1 at 2.43 Å) and 1 S at 2.44 Å. S4 has 3 Ir (1 at 2.44 and 2 at 2.45 Å). The shortest Ir–Ir distance is 3.64 Å.", "Formation energy: −0.443 eV per atom, from fcc Ir (space group Fm-3m) and orthorhombic S₈ (space group Fddd).", "Magnetism: no moments survive from a start with parallel spins.", "Band gap (rVV10): 0.40 eV, indirect, from a point near k = (0, 0.15, 0.17) to the zone-boundary point k = (0, 0.5, 0.5). The least direct gap is 0.52 eV, at a point near k = (0, 0, 0.1). Here k is in the reciprocal axes of the conventional cell."]}, "run_times": {"this_calculation": ["VASP, rVV10 single point, 3 runs (24 atoms): from 78 s (18 k-points, spin-polarised, light settings) to 4.0 min (48 k-points) on 32 vCPUs (AMD EPYC), summing to 7.4 min.", "The learned potential PET-OMat, finite-difference Hessian to precondition DFT's relaxation (24 atoms): 10 s on 4 vCPUs (AMD EPYC).", "VASP, rVV10 relaxation (24 atoms, 24 k-points, 5 steps): 3.8 min on 32 vCPUs (AMD EPYC).", "VASP, rVV10 single point with band energies (24 atoms, 48 k-points, bands at 120 k-points): 7.2 min on 32 vCPUs (AMD EPYC).", "Together these used 9.9 vCPU-hours."]}}